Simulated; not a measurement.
{"formula": "Rb3SrCd2Cl9", "space_group": "P-3m1", "property": "electric field gradients and quadrupole couplings", "method": {"name": "r²SCAN+rVV10", "program": "dft", "known_error": "In our tests on 74 crystals, 83 quadrupole couplings of various elements lay typically 10% from the measured ones, and within 25% four times in five, though small ones can be far off."}, "notes": ["The gradients are for atoms at rest. Vzz is the tensor's principal value of largest size. A coupling is the size of eQVzz/h, for the isotope's tabulated quadrupole moment Q (Stone, IAEA, INDC(NDS)-0833, 2021). A site's number counts its element's sites in the structure's order.", "The remaining notes are on the crystal's structure and ground state.", "The gap of a halide in r²SCAN+rVV10 is typically 25 to 35% too narrow, by our tests."], "structure": {"cell": {"a": 7.463, "c": 9.357}, "sites": [["Rb", "1a", 0, 0, 0], ["Rb", "2d", "1/3", "2/3", 0.3035], ["Sr", "1b", 0, 0, 0.5], ["Cd", "2d", "1/3", "2/3", 0.8409], ["Cl", "3e", 0.5, 0, 0], ["Cl", "6i", 0.1706, 0.8294, 0.6827]], "relaxed_in": "r²SCAN+rVV10", "starting_structure": "a calculated one from the Alexandria database"}, "values": {"sites": {"Rb1": {"Vzz_1e21_V_per_m2": -0.148, "asymmetry": 0.0, "isotope": "87Rb", "quadrupole_coupling_size_MHz": 0.477, "highest_NQR_line_MHz": 0.238}, "Rb2": {"Vzz_1e21_V_per_m2": 0.38, "asymmetry": 0.0, "isotope": "87Rb", "quadrupole_coupling_size_MHz": 1.23, "highest_NQR_line_MHz": 0.614}, "Sr": {"Vzz_1e21_V_per_m2": -1.97, "asymmetry": 0.0, "isotope": "87Sr", "quadrupole_coupling_size_MHz": 14.5, "highest_NQR_line_MHz": 2.42}, "Cd": {"Vzz_1e21_V_per_m2": 0.34, "asymmetry": 0.0}, "Cl1": {"Vzz_1e21_V_per_m2": 11.3, "asymmetry": 0.04, "Vzz_axis": "towards a neighbouring Cd", "isotope": "35Cl", "quadrupole_coupling_size_MHz": 22.2, "highest_NQR_line_MHz": 11.1}, "Cl2": {"Vzz_1e21_V_per_m2": 6.58, "asymmetry": 0.09, "Vzz_axis": "along its bonds to Cd and Sr", "isotope": "35Cl", "quadrupole_coupling_size_MHz": 13.0, "highest_NQR_line_MHz": 6.5}}}, "ground_state": {"method": "r²SCAN+rVV10", "program": "dft", "energy_above_hull_meV_per_atom": 50, "magnetic_order": "none"}, "notes_on_the_results": {"notes": ["By Löwdin's projections, Cl1's p orbital along the axis of Vzz holds 1.82 electrons, and the two across it 1.96 each on average; Cl2's p orbital along the axis of Vzz holds 1.82 electrons, and the two across it 1.92 each on average. These counts move charge from anions to cations, so they compare only between sites with like neighbours, and to about 0.03 electron. In our tests an imbalance of under 0.2 electron followed the gradient poorly."]}, "run_times": {"this_property": ["r²SCAN+rVV10 single point with electric field gradients (15 atoms, 100 k-points): 30 s on 4 vCPUs (Intel Xeon).", "r²SCAN+rVV10 single point (15 atoms, 100 k-points): 38 s on 4 vCPUs (Intel Xeon).", "Together these used 4.5 vCPU-minutes."]}}